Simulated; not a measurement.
{"formula": "Mg2Ge", "space_group": "Fm-3m", "property": "an insulator's gap by self-consistent GW, the same whatever the starting functional", "method": {"name": "QSGW, starting from the crystal as relaxed in r²SCAN", "program": "VASP 6.6.1; our DFT code", "as_run": ["QSGW, by VASP on top of our DFT code's G₀W₀, on the structure that r²SCAN relaxed in our DFT code, without spin–orbit coupling or phonons. Starting from HSE06, the levels and orbitals are iterated in both G and the screening."], "by_quantity": ["band gap, least direct gap: QSGW"], "in_general": "Quasiparticle self-consistent GW iterates the levels and orbitals until they reproduce themselves, so it doesn't depend on the starting functional. Its screening lacks the attraction between electrons and holes and is too weak, so its gaps were 0.55 eV wider than measured ones on average over 154 crystals (Großmann and colleagues, 2025). Spin–orbit coupling and phonons, which both narrow gaps, are left out. Our DFT code calculates the first step and VASP the further cycles. Our own scripts extrapolate the first step in plane waves and k-points, add the cycles' change, corrected for their coarse mesh, and interpolate onto denser bands."}, "notes": ["QSGW, by VASP on top of our DFT code's G₀W₀, on the structure that r²SCAN relaxed in our DFT code, without spin–orbit coupling or phonons. Starting from HSE06, the levels and orbitals are iterated in both G and the screening."], "values": {"band_gap_by_QSGW_in_eV": 0.87, "least_direct_gap_by_QSGW_in_eV": 1.97}, "structure": {"cell": {"a": 6.367}, "sites": [["Mg", "8c", 0.25, 0.25, 0.25], ["Ge", "4a", 0, 0, 0]], "relaxed_in": "r²SCAN", "starting_structure": "a measured one from the Crystallography Open Database"}, "notes_on_the_results": {"notes": ["Band gap by QSGW: 0.87 eV, indirect, from Γ to X. The least direct gap is 1.97 eV, at Γ.", "Between the two edge states HSE06 gives a gap of 0.51 eV, one step of GW from it gives 0.82 and QSGW gives 0.87."], "on_the_method": {"caveats": ["The numerical error is about ±0.08 eV, its largest part from the first step's extrapolations."], "uncertainty_of_the_calculation": {"band gap": "0.08 eV"}}}, "run_times": {"this_calculation": ["Our DFT code, G₀W₀@HSE06 quasiparticle energies with their ground state, 3 runs (3 atoms, 164 bands, 100 eV screening cutoff): from 10 s (2×2×2 k-mesh) to 3.0 min (6×6×6 k-mesh) on 4 vCPUs (Intel Xeon), summing to 3.8 min.", "Our DFT code, G₀W₀@HSE06 quasiparticle energies with their ground state, 3 runs (3 atoms, 2×2×2 k-mesh): from 47 s (631 bands, 260 eV screening cutoff) to 16 min (2,171 bands, 600 eV screening cutoff) on 16 vCPUs (Intel Xeon), summing to 20 min.", "Our DFT code, r²SCAN single point with band energies (3 atoms, 7×7×7 k-mesh, bands at 13 k-points): 4 s on 4 vCPUs (Intel Xeon)."]}}